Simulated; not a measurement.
{"material": "TiSi on F-terminated diamond(111)", "family": "contacts to diamond", "design": {"semiconductor": "diamond", "face": "(111)", "contact": "TiSi", "termination": "F"}, "name": "TiSi on F-terminated diamond(111)", "semiconductor": "diamond", "semiconductor_face": "(111)", "contact": "TiSi", "contact_structure": "FeB type", "contact_space_group": "Pnma", "spin": "none, so any magnetic order is left out", "terminating_element": "F", "segregated_element": null, "method": "Periodic cells of alternating semiconductor and contact, each with two interfaces and its own orientation of the contact, which takes the strain. The learned potential PET-MAD chose each cell's endings and arrangement. Our DFT code then relaxed all but the semiconductor's middle in r²SCAN (PAW, 480 eV). A barrier joins r²SCAN's Fermi level to the bulk's HSE06 band edges through the electrostatic potential in that middle, with spin–orbit coupling in the valence edge. It and the interface energy are means of the cell's two interfaces. The interface energy is against the bulk semiconductor and the strained contact, whose strain energy is the learned potential's, at the chemical potentials given, which are in the middle of any range that is left free, and against the pure element for any added atoms. That with no reservoir has each cell at the potentials that favour it least, of those that the two crystals allow. A relaxation has settled once its forces are under 0.12 eV/Å and the next step promises under 0.03 eV, or once they are under 0.35 eV/Å and two steps have gained under 0.03 eV.", "check_against_measurements": {"summary": "This method failed its comparison with measurements on such contacts. Against published hole barriers of 38 contacts on bare or terminated diamond, it was 0.62 eV off (root mean square), and 0.31 eV too high on average. The difference between two contacts or terminations was 0.66 eV off, which ties with the 0.67 eV of predicting none. Compounds and interface energies are unchecked. That comparison came before terminated faces were made to keep their order, and a rerun of most of those cases was no better. The calculated gap is 5.30 eV, against a measured 5.47 (as quoted by Baumann and Nemanich, Journal of Applied Physics 83, 2072, 1998). So these values are this method's, and aren't known to be a real contact's.", "properties": {}}, "notes": ["the interface energy includes the added atoms' binding, against their own gas or crystal, so it can be negative", "every interface is clean and at 0 K; the search lets the outer 3 to 4 Å of each crystal mix, which for a reactive metal can take up most or all of the contact, as that may be only 11 Å thick", "the search is short and can miss the lowest arrangement, and the barriers have no image lowering or band bending", "the k-mesh is shifted to leave out the zone's centre, so states at a band's very edge aren't sampled; a negative barrier means that the Fermi level lies in the band, and its size is rough", "VASP supplied the band edges' small steps from the k-mesh to the true extrema, and the spin–orbit shift", "each face has one terminating atom for each of its outer atoms, and the search favoured arrangements that keep that layer on it under the contact"], "caution": "Some of these results are doubtful; see the notes after them.", "electron_barrier_eV": 0.33, "hole_barrier_eV": 4.97, "hse06_band_gap_eV": 5.3, "interface_energy_J_per_m2": -3.58, "interface_energy_with_no_reservoir_J_per_m2": -3.58, "values_are": "means over the cells", "cells_without_a_result": 0, "barrier_standard_error_eV": 0.16, "barrier_standard_error_is": "from the 0.23 eV by which such a contact's cells usually scatter", "chemical_potentials_against_the_elements_eV": {"C": 0.0, "Ti": -0.8, "Si": -0.8}, "cells": [{"contact_face": "(001)", "contact_strains_percent": [4.0, 0.5], "area_angstrom2": 49.4, "formula": "C180F18Si24Ti24", "electron_barrier_eV": 0.45, "hole_barrier_eV": 4.85, "interface_energy_J_per_m2": -3.78, "k_mesh": [4, 4, 1], "largest_force_eV_per_angstrom": 0.219, "relaxation_settled": true, "thickest_mixed_layer_angstrom": 0.0, "contact_atoms": 48, "contact_atoms_over_3.6_angstrom_from_the_semiconductors": 48, "structure_from_the_learned_potential": {"lattice_angstrom": [[7.553, 0.0, 0.0], [-3.777, 6.541, 0.0], [-4.133, 2.62, 40.055]], "species": ["Ti", "Ti", "Si", "Si", "Ti", "Ti", "Si", "Si", "Si", "Si", "Ti", "Ti", "F", "F", "F", "F", "F", "F", "F", "F", "F", "C", "C", "C", "C", "C", "C", "C", "C", "C", "C", "C", "C", "C", "C", "C", "C", "C", "C", "C", "C", "C", "C", "C", "C", "C", "C", "C", "C", "C", "C", "C", "C", "C", "C", "C", "C", "C", "C", "C", "C", "C", "C", "C", "C", "C", "C", "C", "C", "C", "C", "C", "C", "C", "C", "C", "C", "C", "C", "C", "C", "C", "C", "C", "C", "C", "C", "C", "C", "C", "C", "C", "C", "C", "C", "C", "C", "C", "C", "C", "C", "C", "C", "C", "C", "C", "C", "C", "C", "C", "C", "C", "C", "C", "C", "C", "C", "C", "C", "C", "C", "C", "C", "C", "C", "C", "C", "C", "C", "C", "C", "C", "C", "C", "C", "C", "C", "C", "C", "C", "C", "C", "C", "C", "C", "C", "C", "C", "C", "C", "C", "C", "C", "C", "C", "C", "C", "C", "C", "C", "C", "C", "C", "C", "C", "C", "C", "C", "C", "C", "C", "C", "C", "C", "C", "C", "C", "C", "C", "C", "C", "C", "C", "C", "C", "C", "C", "C", "C", "C", "C", "C", "C", "C", "C", "C", "C", "C", "C", "C", "C", "F", "F", "F", "F", "F", "F", "F", "F", "F", "Ti", "Ti", "Si", "Si", "Si", "Si", "Ti", "Ti", "Si", "Si", "Ti", "Ti", "Si", "Si", "Ti", "Ti", "Ti", "Ti", "Si", "Si", "Si", "Si", "Ti", "Ti", "Ti", "Ti", "Si", "Si", "Si", "Si", "Ti", "Ti", "Ti", "Ti", "Si", "Si"], "cartesian_positions_angstrom": [[5.053, 3.257, -16.866], [1.276, 3.265, -16.852], [3.162, 1.48, -16.758], [-0.61, 1.481, -16.758], [3.156, 5.595, -15.502], [-0.602, 5.595, -15.502], [5.053, 0.922, -15.257], [1.277, 0.916, -15.25], [5.053, 4.229, -14.515], [1.276, 4.214, -14.49], [3.178, 2.534, -14.298], [-0.624, 2.533, -14.296], [-1.253, 2.163, -11.931], [3.76, 2.183, -11.936], [-0.001, -0.012, -11.902], [1.25, 2.18, -11.905], [1.241, 6.54, -11.902], [-0.012, 4.354, -11.885], [2.51, 0.006, -11.899], [2.519, 4.361, -11.89], [-2.51, 4.359, -11.873], [1.259, 6.536, -10.52], [2.514, -0.008, -10.518], [3.769, 2.171, -10.518], [-0.005, 4.356, -10.501], [-1.257, 2.172, -10.516], [0.0, -0.007, -10.518], [1.255, 2.173, -10.508], [2.517, 4.354, -10.506], [-2.52, 4.36, -10.493], [6.295, 0.72, -10.029], [5.03, 2.897, -10.035], [-0.003, 2.897, -10.025], [2.517, 2.897, -10.024], [3.772, 0.717, -10.028], [1.256, 5.082, -10.016], [1.259, 0.717, -10.018], [-1.266, 5.08, -10.008], [3.772, 5.083, -10.011], [6.288, 0.723, -8.476], [1.255, 5.084, -8.467], [-0.004, 2.897, -8.47], [3.778, 5.082, -8.467], [1.254, 0.719, -8.47], [5.031, 2.892, -8.471], [-1.263, 5.088, -8.464], [2.515, 2.899, -8.473], [3.775, 0.725, -8.473], [-1.264, 3.627, -7.96], [2.517, 5.811, -7.959], [1.255, 3.627, -7.96], [5.034, 1.446, -7.959], [2.513, 1.449, -7.96], [-0.005, 5.813, -7.954], [-2.521, 5.81, -7.949], [-0.008, 1.447, -7.952], [3.774, 3.628, -7.959], [-2.524, 5.81, -6.416], [1.256, 3.628, -6.416], [5.034, 1.448, -6.422], [2.521, 5.812, -6.412], [3.773, 3.632, -6.419], [-0.002, 5.813, -6.42], [2.516, 1.449, -6.423], [-0.005, 1.448, -6.412], [-1.26, 3.63, -6.414], [-1.264, 2.174, -5.904], [5.028, -0.005, -5.903], [5.033, 4.357, -5.904], [0.003, -0.003, -5.897], [3.777, 2.175, -5.906], [-1.261, 6.534, -5.906], [1.256, 2.171, -5.901], [2.516, 4.356, -5.904], [-0.002, 4.363, -5.905], [3.778, 6.544, -4.366], [-1.267, 6.542, -4.368], [5.035, -0.002, -4.367], [2.51, 4.363, -4.369], [3.778, 2.182, -4.368], [1.258, 2.177, -4.362], [-1.267, 2.181, -4.368], [5.033, 4.36, -4.369], [-0.002, 4.364, -4.369], [5.034, 2.907, -3.853], [3.773, 5.088, -3.848], [6.29, 0.725, -3.853], [-0.005, 2.911, -3.855], [-1.262, 5.087, -3.853], [1.258, 0.725, -3.846], [2.517, 2.909, -3.849], [1.257, 5.088, -3.856], [3.774, 0.728, -3.851], [5.036, 2.907, -2.313], [3.777, 5.088, -2.313], [6.294, 0.727, -2.313], [0.0, 2.907, -2.313], [-1.259, 5.088, -2.313], [1.259, 0.727, -2.313], [2.518, 2.907, -2.313], [1.259, 5.088, -2.313], [3.777, 0.727, -2.313], [-1.259, 3.634, -1.799], [-2.518, 5.814, -1.799], [0.0, 1.454, -1.799], [1.259, 3.634, -1.799], [0.0, 5.814, -1.799], [2.518, 1.454, -1.799], [3.777, 3.634, -1.799], [2.518, 5.814, -1.799], [5.036, 1.454, -1.799], [-1.259, 3.634, -0.257], [-2.518, 5.814, -0.257], [0.0, 1.454, -0.257], [1.259, 3.634, -0.257], [0.0, 5.814, -0.257], [2.518, 1.454, -0.257], [3.777, 3.634, -0.257], [2.518, 5.814, -0.257], [5.036, 1.454, -0.257], [0.0, 4.361, 0.257], [-1.259, 6.541, 0.257], [1.259, 2.18, 0.257], [2.518, 4.361, 0.257], [1.259, 6.541, 0.257], [3.777, 2.18, 0.257], [5.036, 4.361, 0.257], [0.0, 0.0, 0.257], [-1.259, 2.18, 0.257], [0.0, 4.361, 1.799], [-1.259, 6.541, 1.799], [1.259, 2.18, 1.799], [2.518, 4.361, 1.799], [1.259, 6.541, 1.799], [3.777, 2.18, 1.799], [5.036, 4.361, 1.799], [0.0, 0.0, 1.799], [-1.259, 2.18, 1.799], [1.259, 5.088, 2.313], [3.777, 0.727, 2.313], [2.518, 2.907, 2.313], [3.777, 5.088, 2.313], [6.294, 0.727, 2.313], [5.036, 2.907, 2.313], [-1.259, 5.088, 2.313], [1.259, 0.727, 2.313], [0.0, 2.907, 2.313], [1.256, 5.086, 3.849], [3.776, 0.724, 3.852], [2.516, 2.908, 3.852], [3.774, 5.087, 3.849], [6.289, 0.725, 3.851], [5.031, 2.907, 3.852], [-1.26, 5.084, 3.85], [1.257, 0.725, 3.853], [0.0, 2.905, 3.852], [-1.259, 3.631, 4.363], [-0.006, 1.451, 4.362], [-2.518, 5.81, 4.36], [2.516, 1.454, 4.36], [2.515, 5.814, 4.359], [1.257, 3.633, 4.362], [-0.003, 5.812, 4.362], [3.774, 3.636, 4.361], [5.034, 1.453, 4.361], [-2.521, 5.815, 5.898], [1.254, 3.632, 5.9], [2.513, 5.814, 5.897], [-1.261, 3.632, 5.902], [-0.002, 5.812, 5.898], [-0.002, 1.453, 5.902], [3.775, 3.634, 5.898], [2.513, 1.452, 5.898], [5.033, 1.455, 5.899], [1.256, 6.54, 6.406], [3.774, 2.182, 6.412], [-1.261, 6.537, 6.41], [5.033, 4.36, 6.413], [3.776, 6.539, 6.406], [1.253, 2.182, 6.41], [-0.002, 4.358, 6.412], [2.514, 4.358, 6.409], [-1.261, 2.182, 6.41], [1.256, 6.539, 7.947], [2.513, -0.004, 7.953], [-0.002, -0.005, 7.948], [2.512, 4.362, 7.956], [1.258, 2.176, 7.959], [3.773, 2.18, 7.963], [-2.52, 4.362, 7.965], [-0.002, 4.358, 7.963], [-1.26, 2.178, 7.966], [6.291, 0.722, 8.435], [3.775, 0.721, 8.441], [1.257, 0.722, 8.441], [2.513, 2.91, 8.447], [0.002, 2.906, 8.447], [3.773, 5.085, 8.454], [-1.26, 5.086, 8.46], [5.031, 2.906, 8.453], [1.254, 5.088, 8.455], [6.285, 0.723, 9.813], [3.784, 0.715, 9.822], [1.258, 0.72, 9.825], [3.769, 5.085, 9.836], [-1.258, 5.086, 9.835], [1.246, 5.082, 9.836], [2.52, 2.908, 9.842], [-0.001, 2.912, 9.857], [5.03, 2.914, 9.876], [0.904, 2.536, 12.226], [4.697, 2.535, 12.239], [2.801, 0.856, 12.43], [6.582, 0.848, 12.448], [2.804, 4.154, 13.184], [-0.97, 4.149, 13.19], [0.911, 6.015, 13.44], [-2.853, 6.012, 13.441], [0.922, 3.588, 14.696], [4.694, 3.588, 14.7], [2.81, 1.803, 14.794], [-0.967, 1.809, 14.806], [4.697, 0.296, 15.838], [0.92, 0.296, 15.839], [2.809, 5.011, 15.838], [-0.967, 5.01, 15.839], [0.92, 2.692, 17.154], [4.697, 2.692, 17.154], [2.809, 0.849, 17.256], [6.585, 0.848, 17.258], [2.809, 4.132, 18.28], [-0.968, 4.131, 18.28], [0.92, 5.934, 18.356], [-2.855, 5.934, 18.357], [2.808, 1.752, 19.639], [-0.966, 1.753, 19.64], [0.921, 3.559, 19.71], [4.698, 3.558, 19.711], [4.697, 0.299, 20.736], [0.92, 0.297, 20.739], [2.81, 4.994, 20.838], [-0.966, 4.994, 20.838], [0.921, 2.677, 22.151], [4.697, 2.676, 22.152], [2.809, 0.852, 22.154], [6.584, 0.852, 22.154]]}, "structure_relaxed_in_r2scan": {"lattice_angstrom": [[7.553, 0.0, 0.0], [-3.777, 6.541, 0.0], [-4.127, 2.689, 41.533]], "species": ["Ti", "Ti", "Si", "Si", "Ti", "Ti", "Si", "Si", "Si", "Si", "Ti", "Ti", "F", "F", "F", "F", "F", "F", "F", "F", "F", "C", "C", "C", "C", "C", "C", "C", "C", "C", "C", "C", "C", "C", "C", "C", "C", "C", "C", "C", "C", "C", "C", "C", "C", "C", "C", "C", "C", "C", "C", "C", "C", "C", "C", "C", "C", "C", "C", "C", "C", "C", "C", "C", "C", "C", "C", "C", "C", "C", "C", "C", "C", "C", "C", "C", "C", "C", "C", "C", "C", "C", "C", "C", "C", "C", "C", "C", "C", "C", "C", "C", "C", "C", "C", "C", "C", "C", "C", "C", "C", "C", "C", "C", "C", "C", "C", "C", "C", "C", "C", "C", "C", "C", "C", "C", "C", "C", "C", "C", "C", "C", "C", "C", "C", "C", "C", "C", "C", "C", "C", "C", "C", "C", "C", "C", "C", "C", "C", "C", "C", "C", "C", "C", "C", "C", "C", "C", "C", "C", "C", "C", "C", "C", "C", "C", "C", "C", "C", "C", "C", "C", "C", "C", "C", "C", "C", "C", "C", "C", "C", "C", "C", "C", "C", "C", "C", "C", "C", "C", "C", "C", "C", "C", "C", "C", "C", "C", "C", "C", "C", "C", "C", "C", "C", "C", "C", "C", "C", "C", "C", "F", "F", "F", "F", "F", "F", "F", "F", "F", "Ti", "Ti", "Si", "Si", "Si", "Si", "Ti", "Ti", "Si", "Si", "Ti", "Ti", "Si", "Si", "Ti", "Ti", "Ti", "Ti", "Si", "Si", "Si", "Si", "Ti", "Ti", "Ti", "Ti", "Si", "Si", "Si", "Si", "Ti", "Ti", "Ti", "Ti", "Si", "Si"], "cartesian_positions_angstrom": [[5.046, 3.245, -17.666], [1.268, 3.247, -17.661], [3.148, 1.45, -17.673], [-0.612, 1.45, -17.672], [3.145, 5.596, -16.359], [-0.619, 5.597, -16.359], [5.04, 0.957, -16.125], [1.263, 0.933, -16.068], [5.039, 4.239, -15.256], [1.263, 4.234, -15.248], [3.151, 2.591, -15.311], [-0.634, 2.591, -15.31], [-1.259, 2.186, -11.9], [3.775, 2.191, -11.896], [0.005, 0.003, -11.894], [1.251, 2.174, -11.892], [1.257, 6.542, -11.893], [-0.002, 4.372, -11.891], [2.519, 0.007, -11.894], [2.518, 4.37, -11.892], [-2.517, 4.361, -11.887], [1.257, 6.542, -10.53], [2.517, 0.004, -10.529], [3.777, 2.184, -10.53], [0.0, 4.365, -10.528], [-1.258, 2.185, -10.532], [-0.0, 0.007, -10.528], [1.259, 2.18, -10.526], [2.52, 4.365, -10.528], [-2.52, 4.366, -10.525], [6.29, 0.732, -10.028], [5.036, 2.91, -10.025], [0.001, 2.912, -10.027], [2.517, 2.91, -10.029], [3.777, 0.731, -10.027], [1.26, 5.088, -10.023], [1.259, 0.73, -10.023], [-1.26, 5.09, -10.024], [3.776, 5.094, -10.023], [6.295, 0.728, -8.482], [1.258, 5.092, -8.477], [-0.003, 2.907, -8.481], [3.774, 5.09, -8.478], [1.257, 0.729, -8.477], [5.035, 2.908, -8.48], [-1.257, 5.09, -8.479], [2.518, 2.909, -8.482], [3.773, 0.728, -8.48], [-1.26, 3.635, -7.966], [2.518, 5.818, -7.963], [1.257, 3.634, -7.969], [5.035, 1.454, -7.967], [2.516, 1.457, -7.966], [-0.002, 5.818, -7.963], [-2.518, 5.815, -7.965], [-0.002, 1.456, -7.963], [3.777, 3.634, -7.966], [-2.517, 5.816, -6.422], [1.258, 3.633, -6.424], [5.035, 1.455, -6.422], [2.517, 5.816, -6.422], [3.777, 3.634, -6.425], [-0.001, 5.819, -6.424], [2.516, 1.456, -6.426], [-0.003, 1.454, -6.423], [-1.258, 3.634, -6.423], [-1.259, 2.18, -5.909], [5.034, 0.001, -5.911], [5.035, 4.361, -5.91], [-0.0, 0.001, -5.91], [3.774, 2.181, -5.911], [-1.259, 6.546, -5.91], [1.257, 2.177, -5.913], [2.518, 4.361, -5.913], [-0.0, 4.365, -5.912], [3.778, 6.544, -4.368], [-1.258, 6.544, -4.368], [5.034, 0.003, -4.369], [2.518, 4.362, -4.37], [3.776, 2.182, -4.367], [1.259, 2.183, -4.37], [-1.26, 2.181, -4.367], [5.035, 4.362, -4.367], [-0.001, 4.363, -4.367], [5.035, 2.908, -3.856], [3.777, 5.09, -3.854], [6.294, 0.728, -3.855], [-0.001, 2.907, -3.856], [-1.261, 5.091, -3.854], [1.26, 0.73, -3.852], [2.518, 2.908, -3.854], [1.26, 5.09, -3.855], [3.776, 0.729, -3.853], [5.036, 2.907, -2.313], [3.777, 5.088, -2.313], [6.294, 0.727, -2.313], [0.0, 2.907, -2.313], [-1.259, 5.088, -2.313], [1.259, 0.727, -2.313], [2.518, 2.907, -2.313], [1.259, 5.088, -2.313], [3.777, 0.727, -2.313], [-1.259, 3.634, -1.799], [-2.518, 5.814, -1.799], [0.0, 1.454, -1.799], [1.259, 3.634, -1.799], [0.0, 5.814, -1.799], [2.518, 1.454, -1.799], [3.777, 3.634, -1.799], [2.518, 5.814, -1.799], [5.036, 1.454, -1.799], [-1.259, 3.634, -0.257], [-2.518, 5.814, -0.257], [0.0, 1.454, -0.257], [1.259, 3.634, -0.257], [0.0, 5.814, -0.257], [2.518, 1.454, -0.257], [3.777, 3.634, -0.257], [2.518, 5.814, -0.257], [5.036, 1.454, -0.257], [0.0, 4.361, 0.257], [-1.259, 6.541, 0.257], [1.259, 2.18, 0.257], [2.518, 4.361, 0.257], [1.259, 6.541, 0.257], [3.777, 2.18, 0.257], [5.036, 4.361, 0.257], [0.0, 0.0, 0.257], [-1.259, 2.18, 0.257], [0.0, 4.361, 1.799], [-1.259, 6.541, 1.799], [1.259, 2.18, 1.799], [2.518, 4.361, 1.799], [1.259, 6.541, 1.799], [3.777, 2.18, 1.799], [5.036, 4.361, 1.799], [0.0, 0.0, 1.799], [-1.259, 2.18, 1.799], [1.259, 5.088, 2.313], [3.777, 0.727, 2.313], [2.518, 2.907, 2.313], [3.777, 5.088, 2.313], [6.294, 0.727, 2.313], [5.036, 2.907, 2.313], [-1.259, 5.088, 2.313], [1.259, 0.727, 2.313], [0.0, 2.907, 2.313], [1.258, 5.087, 3.855], [3.775, 0.727, 3.853], [2.518, 2.906, 3.854], [3.777, 5.089, 3.854], [6.293, 0.728, 3.854], [5.036, 2.909, 3.854], [-1.258, 5.086, 3.853], [1.259, 0.725, 3.853], [0.002, 2.905, 3.855], [-1.257, 3.634, 4.366], [0.0, 1.451, 4.366], [-2.516, 5.814, 4.367], [2.516, 1.454, 4.366], [2.518, 5.816, 4.367], [1.26, 3.634, 4.368], [-0.001, 5.816, 4.367], [3.776, 3.636, 4.367], [5.033, 1.454, 4.365], [-2.517, 5.813, 5.905], [1.259, 3.634, 5.909], [2.518, 5.814, 5.907], [-1.258, 3.634, 5.908], [-0.001, 5.813, 5.908], [-0.001, 1.454, 5.907], [3.776, 3.634, 5.909], [2.518, 1.454, 5.904], [5.034, 1.455, 5.906], [1.257, 6.543, 6.42], [3.775, 2.18, 6.421], [-1.26, 6.543, 6.422], [5.036, 4.36, 6.418], [3.778, 6.541, 6.421], [1.259, 2.18, 6.42], [-0.0, 4.36, 6.422], [2.517, 4.36, 6.422], [-1.26, 2.181, 6.42], [1.255, 6.54, 7.964], [2.517, 0.002, 7.966], [0.002, -0.0, 7.966], [2.518, 4.362, 7.97], [1.255, 2.179, 7.966], [3.775, 2.18, 7.964], [-2.517, 4.362, 7.963], [0.004, 4.361, 7.967], [-1.26, 2.18, 7.964], [6.292, 0.724, 8.462], [3.776, 0.728, 8.466], [1.26, 0.728, 8.47], [2.516, 2.905, 8.467], [-0.002, 2.907, 8.467], [3.779, 5.088, 8.471], [-1.257, 5.089, 8.468], [5.034, 2.909, 8.464], [1.259, 5.09, 8.474], [6.29, 0.726, 9.824], [3.779, 0.73, 9.826], [1.261, 0.727, 9.828], [3.774, 5.085, 9.83], [-1.26, 5.083, 9.832], [1.257, 5.088, 9.831], [2.521, 2.901, 9.835], [-0.004, 2.906, 9.833], [5.038, 2.916, 9.834], [0.922, 2.459, 13.058], [4.7, 2.459, 13.058], [2.807, 0.812, 13.01], [6.584, 0.812, 13.014], [2.808, 4.093, 13.859], [-0.969, 4.092, 13.861], [0.918, 5.988, 14.102], [-2.857, 5.987, 14.101], [0.913, 3.596, 15.42], [4.689, 3.596, 15.421], [2.801, 1.804, 15.412], [-0.975, 1.804, 15.414], [4.691, 0.316, 16.48], [0.915, 0.316, 16.48], [2.796, 5.051, 16.462], [-0.98, 5.05, 16.463], [0.918, 2.672, 17.838], [4.696, 2.672, 17.839], [2.803, 0.854, 17.911], [6.58, 0.854, 17.911], [2.804, 4.141, 18.905], [-0.973, 4.141, 18.906], [0.92, 5.947, 18.983], [-2.856, 5.946, 18.983], [2.799, 1.787, 20.29], [-0.977, 1.787, 20.29], [0.916, 3.593, 20.365], [4.692, 3.591, 20.367], [4.692, 0.338, 21.362], [0.916, 0.336, 21.363], [2.8, 5.059, 21.434], [-0.975, 5.059, 21.434], [0.924, 2.688, 22.81], [4.699, 2.683, 22.813], [2.804, 0.876, 22.794], [6.582, 0.877, 22.793]]}}, {"contact_face": "(100)", "contact_strains_percent": [6.4, -5.1], "area_angstrom2": 54.9, "formula": "C180F20Si30Ti30", "electron_barrier_eV": 0.22, "hole_barrier_eV": 5.08, "interface_energy_J_per_m2": -3.38, "k_mesh": [6, 4, 1], "largest_force_eV_per_angstrom": 0.156, "relaxation_settled": true, "thickest_mixed_layer_angstrom": 0.0, "contact_atoms": 60, "contact_atoms_over_3.6_angstrom_from_the_semiconductors": 60, "structure_from_the_learned_potential": {"lattice_angstrom": [[-5.035, 0.0, 0.0], [-1.259, -10.902, 0.0], [-1.3, -2.105, 38.999]], "species": ["Ti", "Ti", "Ti", "Ti", "Ti", "Ti", "Si", "Si", "Si", "Si", "Si", "Si", "Ti", "Ti", "Ti", "F", "F", "F", "F", "F", "F", "F", "F", "F", "F", "C", "C", "C", "C", "C", "C", "C", "C", "C", "C", "C", "C", "C", "C", "C", "C", "C", "C", "C", "C", "C", "C", "C", "C", "C", "C", "C", "C", "C", "C", "C", "C", "C", "C", "C", "C", "C", "C", "C", "C", "C", "C", "C", "C", "C", "C", "C", "C", "C", "C", "C", "C", "C", "C", "C", "C", "C", "C", "C", "C", "C", "C", "C", "C", "C", "C", "C", "C", "C", "C", "C", "C", "C", "C", "C", "C", "C", "C", "C", "C", "C", "C", "C", "C", "C", "C", "C", "C", "C", "C", "C", "C", "C", "C", "C", "C", "C", "C", "C", "C", "C", "C", "C", "C", "C", "C", "C", "C", "C", "C", "C", "C", "C", "C", "C", "C", "C", "C", "C", "C", "C", "C", "C", "C", "C", "C", "C", "C", "C", "C", "C", "C", "C", "C", "C", "C", "C", "C", "C", "C", "C", "C", "C", "C", "C", "C", "C", "C", "C", "C", "C", "C", "C", "C", "C", "C", "C", "C", "C", "C", "C", "C", "C", "C", "C", "C", "C", "C", "C", "C", "C", "C", "C", "C", "C", "C", "C", "C", "C", "C", "F", "F", "F", "F", "F", "F", "F", "F", "F", "F", "Ti", "Ti", "Ti", "Si", "Si", "Si", "Si", "Si", "Si", "Ti", "Ti", "Ti", "Ti", "Ti", "Ti", "Si", "Si", "Si", "Si", "Si", "Si", "Ti", "Ti", "Ti", "Ti", "Ti", "Ti", "Si", "Si", "Si", "Si", "Si", "Si", "Ti", "Ti", "Ti", "Ti", "Ti", "Ti", "Si", "Si", "Si", "Si", "Si", "Si"], "cartesian_positions_angstrom": [[-3.786, -7.883, -15.032], [-2.936, -0.615, -15.016], [-3.37, -4.248, -15.017], [-1.478, -9.68, -14.11], [-1.089, -6.053, -14.107], [-0.64, -2.409, -14.101], [-3.893, -9.755, -13.174], [-3.506, -6.127, -13.178], [-3.06, -2.497, -13.16], [-5.143, -7.869, -12.611], [-4.277, -0.59, -12.589], [-4.755, -4.248, -12.59], [-1.712, -0.762, -11.807], [-2.582, -8.026, -11.818], [-2.2, -4.408, -11.766], [-2.517, -10.166, -9.886], [-1.247, -3.612, -9.864], [-3.778, -7.98, -9.873], [-2.525, -5.812, -9.882], [-1.264, -7.978, -9.87], [-5.042, -5.811, -9.846], [-2.534, -1.466, -9.866], [-5.042, -1.458, -9.864], [-3.769, -3.628, -9.858], [-5.034, -10.167, -9.863], [-5.034, -5.812, -8.451], [-5.039, -10.17, -8.469], [-3.776, -3.628, -8.452], [-5.044, -1.451, -8.455], [-2.525, -10.171, -8.454], [-1.262, -3.634, -8.436], [-3.77, -7.993, -8.448], [-1.264, -7.99, -8.452], [-2.519, -5.808, -8.445], [-2.521, -1.443, -8.438], [-5.032, -7.267, -7.971], [-1.261, -0.721, -7.974], [-1.262, -9.447, -7.979], [-3.783, -9.448, -7.978], [-1.26, -5.087, -7.97], [-3.786, -0.718, -7.97], [-5.037, -2.901, -7.974], [-2.518, -7.262, -7.972], [-3.777, -5.08, -7.969], [-2.519, -2.904, -7.968], [-3.776, -9.445, -6.424], [-1.261, -5.084, -6.414], [-5.037, -7.266, -6.415], [-1.262, -9.448, -6.422], [-2.521, -2.909, -6.414], [-2.518, -7.26, -6.415], [-5.037, -2.905, -6.418], [-1.263, -0.728, -6.419], [-3.778, -5.083, -6.417], [-3.776, -0.728, -6.418], [-1.262, -10.902, -5.909], [-5.035, -8.72, -5.912], [-5.039, -4.356, -5.907], [-3.778, -10.897, -5.906], [-2.52, -8.717, -5.906], [-2.52, -4.364, -5.902], [-1.263, -2.182, -5.906], [-3.779, -6.536, -5.905], [-3.779, -2.179, -5.902], [-1.259, -6.537, -5.908], [-6.296, -10.902, -4.365], [-3.778, -10.896, -4.361], [-2.522, -4.358, -4.362], [-3.777, -6.538, -4.363], [-2.519, -8.722, -4.366], [-5.037, -4.362, -4.364], [-5.035, -8.72, -4.367], [-3.777, -2.18, -4.363], [-1.261, -2.186, -4.359], [-1.259, -6.538, -4.364], [-5.035, -1.455, -3.853], [-2.521, -1.453, -3.854], [-5.04, -10.174, -3.852], [-1.262, -7.995, -3.853], [-2.516, -10.173, -3.853], [-3.773, -7.989, -3.858], [-5.034, -5.814, -3.853], [-2.52, -5.814, -3.855], [-3.78, -3.63, -3.851], [-1.262, -3.641, -3.852], [-5.036, -1.454, -2.313], [-2.518, -1.454, -2.313], [-5.036, -10.175, -2.313], [-1.259, -7.995, -2.313], [-2.518, -10.175, -2.313], [-3.777, -7.995, -2.313], [-5.036, -5.814, -2.313], [-2.518, -5.814, -2.313], [-3.777, -3.634, -2.313], [-1.259, -3.634, -2.313], [-3.777, -0.727, -1.799], [-1.259, -0.727, -1.799], [-3.777, -9.448, -1.799], [-5.036, -7.268, -1.799], [-1.259, -9.448, -1.799], [-2.518, -7.268, -1.799], [-3.777, -5.088, -1.799], [-1.259, -5.088, -1.799], [-2.518, -2.907, -1.799], [-5.036, -2.907, -1.799], [-3.777, -0.727, -0.257], [-1.259, -0.727, -0.257], [-3.777, -9.448, -0.257], [-5.036, -7.268, -0.257], [-1.259, -9.448, -0.257], [-2.518, -7.268, -0.257], [-3.777, -5.088, -0.257], [-1.259, -5.088, -0.257], [-2.518, -2.907, -0.257], [-5.036, -2.907, -0.257], [-3.777, -10.902, 0.257], [-1.259, -10.902, 0.257], [-2.518, -8.722, 0.257], [-3.777, -6.541, 0.257], [-5.036, -8.722, 0.257], [-1.259, -6.541, 0.257], [-2.518, -4.361, 0.257], [-5.036, -4.361, 0.257], [-1.259, -2.18, 0.257], [-3.777, -2.18, 0.257], [-3.777, -10.902, 1.799], [-1.259, -10.902, 1.799], [-2.518, -8.722, 1.799], [-3.777, -6.541, 1.799], [-5.036, -8.722, 1.799], [-1.259, -6.541, 1.799], [-2.518, -4.361, 1.799], [-5.036, -4.361, 1.799], [-1.259, -2.18, 1.799], [-3.777, -2.18, 1.799], [-2.518, -10.175, 2.313], [-5.036, -10.175, 2.313], [-1.259, -7.995, 2.313], [-2.518, -5.814, 2.313], [-3.777, -7.995, 2.313], [-5.036, -5.814, 2.313], [-1.259, -3.634, 2.313], [-3.777, -3.634, 2.313], [-5.036, -1.454, 2.313], [-2.518, -1.454, 2.313], [-2.516, -10.171, 3.856], [-5.033, -10.174, 3.854], [-1.253, -7.994, 3.854], [-2.515, -5.815, 3.854], [-3.775, -7.993, 3.855], [-5.031, -5.81, 3.855], [-1.256, -3.632, 3.852], [-3.771, -3.632, 3.852], [-5.033, -1.454, 3.856], [-2.518, -1.455, 3.852], [-5.033, -2.909, 4.36], [-3.776, -9.446, 4.367], [-3.771, -5.086, 4.363], [-2.514, -2.907, 4.359], [-1.262, -0.726, 4.361], [-5.032, -7.263, 4.364], [-1.258, -5.085, 4.364], [-1.254, -9.446, 4.367], [-3.774, -0.726, 4.364], [-2.513, -7.268, 4.364], [-5.035, -2.908, 5.902], [-1.256, -0.723, 5.905], [-3.775, -9.45, 5.909], [-2.515, -2.907, 5.899], [-1.257, -5.086, 5.909], [-3.772, -5.087, 5.908], [-3.774, -0.723, 5.908], [-5.03, -7.266, 5.907], [-1.254, -9.444, 5.909], [-2.514, -7.27, 5.909], [-2.514, -4.359, 6.418], [-1.256, -2.181, 6.413], [-3.775, -2.181, 6.411], [-3.773, -10.903, 6.42], [-5.03, -8.718, 6.42], [0.001, 0.005, 6.416], [-1.256, -6.542, 6.417], [-3.77, -6.54, 6.419], [-5.032, -4.359, 6.414], [-2.516, -8.725, 6.419], [-1.26, -2.18, 7.965], [-2.518, -4.356, 7.972], [-3.783, -2.181, 7.966], [-5.033, -8.721, 7.974], [-6.291, -10.901, 7.972], [-3.781, -10.898, 7.976], [-5.029, -4.365, 7.966], [-1.256, -6.538, 7.973], [-3.772, -6.54, 7.974], [-2.514, -8.723, 7.976], [-1.254, -3.636, 8.432], [-2.519, -1.453, 8.438], [-2.518, -10.179, 8.446], [-5.042, -1.452, 8.446], [-1.259, -7.995, 8.443], [-3.768, -7.994, 8.445], [-3.774, -3.632, 8.453], [-2.514, -5.808, 8.446], [-5.03, -5.817, 8.459], [-5.037, -10.171, 8.471], [-5.025, -5.812, 9.85], [-3.763, -3.629, 9.85], [-5.038, -10.176, 9.86], [-2.521, -1.473, 9.862], [-5.04, -1.455, 9.855], [-1.228, -3.616, 9.857], [-3.761, -7.983, 9.854], [-1.23, -7.995, 9.865], [-2.524, -10.166, 9.875], [-2.503, -5.813, 9.872], [-1.48, -0.802, 11.761], [-1.965, -4.436, 11.8], [-2.372, -8.087, 11.814], [-4.438, -4.608, 12.585], [-3.966, -0.955, 12.589], [-4.848, -8.24, 12.603], [-0.617, -2.701, 13.158], [-1.056, -6.348, 13.164], [-1.441, -9.979, 13.172], [-3.038, -2.791, 14.097], [-3.859, -10.051, 14.104], [-3.473, -6.427, 14.104], [-0.751, -4.589, 15.008], [-0.317, -0.954, 15.015], [-1.165, -8.223, 15.024], [-3.764, -8.183, 15.917], [-2.919, -0.912, 15.91], [-3.35, -4.547, 15.91], [-2.489, -10.032, 16.498], [-1.652, -2.763, 16.491], [-2.078, -6.395, 16.494], [-5.095, -9.982, 17.378], [-4.258, -2.71, 17.376], [-4.682, -6.346, 17.376], [-2.365, -8.163, 18.321], [-1.525, -0.899, 18.32], [-1.946, -4.529, 18.318], [-4.799, -8.212, 19.2], [-3.958, -0.946, 19.202], [-4.379, -4.579, 19.199], [-1.446, -9.995, 19.794], [-0.606, -2.728, 19.796], [-1.028, -6.36, 19.794], [-3.881, -10.047, 20.673], [-3.04, -2.781, 20.676], [-3.461, -6.41, 20.674], [-1.153, -8.228, 21.616], [-0.306, -0.961, 21.617], [-0.728, -4.598, 21.618], [-3.76, -8.177, 22.497], [-2.912, -0.913, 22.498], [-3.334, -4.545, 22.504], [-2.485, -10.026, 23.078], [-1.636, -2.76, 23.084], [-2.066, -6.394, 23.087]]}, "structure_relaxed_in_r2scan": {"lattice_angstrom": [[-5.035, 0.0, 0.0], [-1.259, -10.902, 0.0], [-1.251, -2.088, 40.308]], "species": ["Ti", "Ti", "Ti", "Ti", "Ti", "Ti", "Si", "Si", "Si", "Si", "Si", "Si", "Ti", "Ti", "Ti", "F", "F", "F", "F", "F", "F", "F", "F", "F", "F", "C", "C", "C", "C", "C", "C", "C", "C", "C", "C", "C", "C", "C", "C", "C", "C", "C", "C", "C", "C", "C", "C", "C", "C", "C", "C", "C", "C", "C", "C", "C", "C", "C", "C", "C", "C", "C", "C", "C", "C", "C", "C", "C", "C", "C", "C", "C", "C", "C", "C", "C", "C", "C", "C", "C", "C", "C", "C", "C", "C", "C", "C", "C", "C", "C", "C", "C", "C", "C", "C", "C", "C", "C", "C", "C", "C", "C", "C", "C", "C", "C", "C", "C", "C", "C", "C", "C", "C", "C", "C", "C", "C", "C", "C", "C", "C", "C", "C", "C", "C", "C", "C", "C", "C", "C", "C", "C", "C", "C", "C", "C", "C", "C", "C", "C", "C", "C", "C", "C", "C", "C", "C", "C", "C", "C", "C", "C", "C", "C", "C", "C", "C", "C", "C", "C", "C", "C", "C", "C", "C", "C", "C", "C", "C", "C", "C", "C", "C", "C", "C", "C", "C", "C", "C", "C", "C", "C", "C", "C", "C", "C", "C", "C", "C", "C", "C", "C", "C", "C", "C", "C", "C", "C", "C", "C", "C", "C", "C", "C", "C", "F", "F", "F", "F", "F", "F", "F", "F", "F", "F", "Ti", "Ti", "Ti", "Si", "Si", "Si", "Si", "Si", "Si", "Ti", "Ti", "Ti", "Ti", "Ti", "Ti", "Si", "Si", "Si", "Si", "Si", "Si", "Ti", "Ti", "Ti", "Ti", "Ti", "Ti", "Si", "Si", "Si", "Si", "Si", "Si", "Ti", "Ti", "Ti", "Ti", "Ti", "Ti", "Si", "Si", "Si", "Si", "Si", "Si"], "cartesian_positions_angstrom": [[-3.786, -7.901, -15.862], [-2.946, -0.633, -15.861], [-3.366, -4.265, -15.862], [-1.514, -9.731, -14.928], [-1.094, -6.095, -14.928], [-0.676, -2.463, -14.927], [-3.962, -9.761, -14.047], [-3.541, -6.125, -14.048], [-3.125, -2.493, -14.046], [-5.062, -7.834, -13.278], [-4.223, -0.566, -13.274], [-4.644, -4.203, -13.275], [-1.657, -0.791, -12.95], [-2.495, -8.057, -12.954], [-2.075, -4.421, -12.947], [-2.516, -10.177, -9.837], [-1.257, -3.64, -9.834], [-3.779, -7.986, -9.836], [-2.513, -5.821, -9.84], [-1.263, -7.998, -9.835], [-5.034, -5.826, -9.836], [-2.511, -1.466, -9.841], [-5.032, -1.468, -9.838], [-3.769, -3.623, -9.833], [-5.033, -10.174, -9.832], [-5.036, -5.819, -8.472], [-5.033, -10.177, -8.469], [-3.775, -3.636, -8.468], [-5.034, -1.46, -8.472], [-2.514, -10.18, -8.466], [-1.26, -3.638, -8.464], [-3.776, -7.996, -8.467], [-1.262, -8.001, -8.466], [-2.517, -5.817, -8.469], [-2.514, -1.459, -8.471], [-5.038, -7.273, -7.968], [-1.257, -0.733, -7.97], [-1.257, -9.454, -7.964], [-3.772, -9.451, -7.97], [-1.259, -5.092, -7.968], [-3.774, -0.731, -7.971], [-5.036, -2.912, -7.968], [-2.518, -7.27, -7.968], [-3.777, -5.091, -7.969], [-2.518, -2.91, -7.966], [-3.776, -9.45, -6.423], [-1.259, -5.09, -6.42], [-5.036, -7.271, -6.421], [-1.258, -9.45, -6.417], [-2.517, -2.91, -6.42], [-2.517, -7.27, -6.42], [-5.033, -2.909, -6.421], [-1.257, -0.731, -6.422], [-3.777, -5.091, -6.42], [-3.774, -0.732, -6.423], [-1.256, -10.906, -5.91], [-5.034, -8.724, -5.909], [-5.036, -4.363, -5.908], [-3.775, -10.903, -5.91], [-2.518, -8.724, -5.906], [-2.518, -4.363, -5.909], [-1.258, -2.184, -5.908], [-3.777, -6.545, -5.909], [-3.775, -2.183, -5.908], [-1.258, -6.544, -5.906], [-6.294, -10.907, -4.368], [-3.776, -10.906, -4.368], [-2.517, -4.366, -4.367], [-3.778, -6.545, -4.368], [-2.521, -8.723, -4.365], [-5.035, -4.363, -4.367], [-5.038, -8.723, -4.368], [-3.775, -2.183, -4.368], [-1.258, -2.183, -4.367], [-1.261, -6.545, -4.365], [-5.034, -1.458, -3.854], [-2.517, -1.457, -3.854], [-5.036, -10.177, -3.856], [-1.26, -7.999, -3.855], [-2.517, -10.178, -3.855], [-3.781, -7.998, -3.854], [-5.037, -5.817, -3.855], [-2.52, -5.819, -3.853], [-3.776, -3.636, -3.855], [-1.259, -3.636, -3.855], [-5.036, -1.454, -2.313], [-2.518, -1.454, -2.313], [-5.036, -10.175, -2.313], [-1.259, -7.995, -2.313], [-2.518, -10.175, -2.313], [-3.777, -7.995, -2.313], [-5.036, -5.814, -2.313], [-2.518, -5.814, -2.313], [-3.777, -3.634, -2.313], [-1.259, -3.634, -2.313], [-3.777, -0.727, -1.799], [-1.259, -0.727, -1.799], [-3.777, -9.448, -1.799], [-5.036, -7.268, -1.799], [-1.259, -9.448, -1.799], [-2.518, -7.268, -1.799], [-3.777, -5.088, -1.799], [-1.259, -5.088, -1.799], [-2.518, -2.907, -1.799], [-5.036, -2.907, -1.799], [-3.777, -0.727, -0.257], [-1.259, -0.727, -0.257], [-3.777, -9.448, -0.257], [-5.036, -7.268, -0.257], [-1.259, -9.448, -0.257], [-2.518, -7.268, -0.257], [-3.777, -5.088, -0.257], [-1.259, -5.088, -0.257], [-2.518, -2.907, -0.257], [-5.036, -2.907, -0.257], [-3.777, -10.902, 0.257], [-1.259, -10.902, 0.257], [-2.518, -8.722, 0.257], [-3.777, -6.541, 0.257], [-5.036, -8.722, 0.257], [-1.259, -6.541, 0.257], [-2.518, -4.361, 0.257], [-5.036, -4.361, 0.257], [-1.259, -2.18, 0.257], [-3.777, -2.18, 0.257], [-3.777, -10.902, 1.799], [-1.259, -10.902, 1.799], [-2.518, -8.722, 1.799], [-3.777, -6.541, 1.799], [-5.036, -8.722, 1.799], [-1.259, -6.541, 1.799], [-2.518, -4.361, 1.799], [-5.036, -4.361, 1.799], [-1.259, -2.18, 1.799], [-3.777, -2.18, 1.799], [-2.518, -10.175, 2.313], [-5.036, -10.175, 2.313], [-1.259, -7.995, 2.313], [-2.518, -5.814, 2.313], [-3.777, -7.995, 2.313], [-5.036, -5.814, 2.313], [-1.259, -3.634, 2.313], [-3.777, -3.634, 2.313], [-5.036, -1.454, 2.313], [-2.518, -1.454, 2.313], [-2.519, -10.172, 3.854], [-5.037, -10.177, 3.856], [-1.258, -7.994, 3.856], [-2.52, -5.817, 3.856], [-3.78, -7.994, 3.855], [-5.037, -5.815, 3.856], [-1.259, -3.634, 3.856], [-3.776, -3.634, 3.856], [-5.038, -1.453, 3.855], [-2.519, -1.451, 3.855], [-5.036, -2.906, 4.367], [-3.779, -9.448, 4.368], [-3.778, -5.087, 4.37], [-2.518, -2.904, 4.367], [-1.26, -0.723, 4.365], [-5.037, -7.266, 4.371], [-1.262, -5.088, 4.369], [-1.26, -9.447, 4.368], [-3.779, -0.728, 4.367], [-2.52, -7.271, 4.368], [-5.04, -2.906, 5.908], [-1.262, -0.724, 5.906], [-3.779, -9.447, 5.91], [-2.52, -2.905, 5.909], [-1.263, -5.089, 5.911], [-3.78, -5.087, 5.912], [-3.781, -0.728, 5.907], [-5.036, -7.264, 5.91], [-1.257, -9.447, 5.909], [-2.518, -7.267, 5.91], [-2.52, -4.358, 6.422], [-1.261, -2.177, 6.42], [-3.78, -2.18, 6.42], [-3.782, -10.903, 6.419], [-5.036, -8.716, 6.424], [-0.003, 0.001, 6.419], [-1.26, -6.542, 6.423], [-3.776, -6.54, 6.422], [-5.041, -4.359, 6.421], [-2.518, -8.722, 6.422], [-1.266, -2.174, 7.97], [-2.527, -4.356, 7.972], [-3.781, -2.18, 7.97], [-5.037, -8.718, 7.974], [-6.301, -10.9, 7.968], [-3.785, -10.9, 7.968], [-5.048, -4.358, 7.972], [-1.267, -6.54, 7.971], [-3.781, -6.541, 7.971], [-2.52, -8.72, 7.973], [-1.271, -3.628, 8.471], [-2.524, -1.449, 8.468], [-2.526, -10.176, 8.466], [-5.041, -1.452, 8.468], [-1.264, -7.993, 8.472], [-3.777, -7.992, 8.473], [-3.787, -3.632, 8.473], [-2.525, -5.81, 8.469], [-5.042, -5.814, 8.468], [-5.043, -10.174, 8.474], [-5.023, -5.81, 9.831], [-3.79, -3.636, 9.839], [-5.049, -10.174, 9.837], [-2.52, -1.449, 9.841], [-5.039, -1.454, 9.837], [-1.263, -3.624, 9.848], [-3.779, -7.999, 9.842], [-1.258, -7.997, 9.846], [-2.522, -10.17, 9.84], [-2.511, -5.816, 9.842], [-1.584, -0.823, 12.667], [-1.997, -4.454, 12.665], [-2.421, -8.086, 12.675], [-4.462, -4.67, 13.033], [-4.047, -1.034, 13.036], [-4.886, -8.306, 13.039], [-0.54, -2.748, 13.774], [-0.96, -6.38, 13.775], [-1.385, -10.017, 13.777], [-2.986, -2.785, 14.658], [-3.828, -10.056, 14.661], [-3.406, -6.42, 14.661], [-0.718, -4.609, 15.593], [-0.299, -0.977, 15.595], [-1.138, -8.243, 15.594], [-3.722, -8.191, 16.464], [-2.883, -0.924, 16.465], [-3.302, -4.556, 16.463], [-2.465, -10.039, 17.05], [-1.625, -2.771, 17.05], [-2.045, -6.404, 17.05], [-5.069, -9.992, 17.914], [-4.23, -2.724, 17.914], [-4.649, -6.358, 17.914], [-2.33, -8.175, 18.869], [-1.49, -0.907, 18.87], [-1.91, -4.541, 18.87], [-4.764, -8.223, 19.721], [-3.925, -0.955, 19.722], [-4.345, -4.589, 19.722], [-1.409, -10.012, 20.316], [-0.57, -2.744, 20.316], [-0.989, -6.378, 20.316], [-3.844, -10.059, 21.169], [-3.004, -2.791, 21.169], [-3.424, -6.425, 21.169], [-1.105, -8.242, 22.123], [-0.266, -0.974, 22.123], [-0.685, -4.608, 22.123], [-3.709, -8.195, 22.989], [-2.87, -0.928, 22.989], [-3.289, -4.561, 22.989], [-2.452, -10.044, 23.576], [-1.612, -2.777, 23.576], [-2.032, -6.41, 23.576]]}}], "notes_on_the_results": {"notes": ["at electron barriers under 0.36 eV the Fermi level is inside r²SCAN's own conduction band, whose electrons may hold the barrier up"]}, "run_times": ["structure search with the learned potential PET-MAD, 2 runs (246 to 260 atoms): 1,642 to 1,825 s each on 16 vCPUs (AMD EPYC).", "r²SCAN relaxation in our DFT code, 2 runs (246 to 260 atoms): 888 to 2,313 s each on 16 vCPUs (Intel Xeon).", "r²SCAN single point in our DFT code, 2 runs (246 to 260 atoms): 1,002 to 3,214 s each on 16 vCPUs (Intel Xeon)."]}